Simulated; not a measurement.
{"material": "amorphous Zr₉₅Ti₅ oxide", "nominal_atomic_percent": {"O": 66.67, "Ti": 1.67, "Zr": 31.67}, "how_its_cells_were_made": "The learned potential PET-MAD-S 1.6 cooled 6 melts of about 99 atoms (starting temperature 3500 to 3800 K) at 78 to 240 K/ps, with its pressure corrected to DFT's, to 45% of their starting temperature, and then to 300 K in a few ps. VASP, in r²SCAN+rVV10 without spin, then relaxed each glass's atoms and volume at 0 K. Springs kept the hot anions from pairing. So fast a quench leaves more disorder than a real glass has, and the composition may really crystallise or unmix.", "cell": "Number 1 of 6. One cell's values scatter about the glass's.", "atoms_in_the_cell": {"O": 66, "Ti": 2, "Zr": 31}, "structure": {"method": "A learned potential's quench, last relaxed in r²SCAN+rVV10 by our DFT code.", "cubic_cell_side_angstrom": 10.694, "positions_angstrom": {"O": [[3.98, 0.5, 2.78], [0.36, 4.17, 9.37], [5.54, 8.96, 0.21], [4.06, 0.08, 7.35], [10.66, 10.33, 1.26], [6.4, 7.8, 6.22], [6.73, 8.09, 8.65], [3.32, 3.75, 0.42], [8.45, 3.04, 0.06], [10.66, 1.31, 10.02], [4.33, 3.36, 3.43], [6.92, 2.47, 4.96], [0.04, 8.06, 0.18], [0.41, 8.2, 5.44], [6.12, 3.1, 1.03], [0.61, 6.35, 7.85], [9.59, 9.91, 8.86], [9.03, 9.86, 3.65], [8.81, 2.21, 2.92], [1.75, 2.86, 5.83], [10.46, 2.5, 7.68], [6.56, 0.42, 2.58], [1.37, 5.82, 0.33], [2.8, 5.25, 6.99], [4.2, 8.46, 8.59], [3.06, 7.97, 5.98], [4.53, 3.56, 6.09], [9.51, 1.3, 5.39], [2.52, 3.02, 8.32], [2.79, 5.69, 2.54], [0.25, 3.12, 1.09], [6.31, 10.56, 8.85], [5.4, 2.75, 8.91], [5.64, 5.72, 8.18], [7.26, 5.14, 5.96], [2.13, 0.21, 4.97], [6.69, 10.3, 5.52], [8.09, 0.44, 0.21], [6.54, 5.22, 2.95], [9.48, 5.52, 0.87], [2.27, 0.62, 9.15], [2.65, 9.71, 0.45], [8.74, 4.9, 8.58], [6.27, 8.33, 3.32], [8.75, 7.27, 3.61], [2.38, 1.59, 1.14], [0.39, 6.84, 2.91], [3.52, 6.04, 9.48], [10.21, 4.34, 5.83], [1.44, 3.6, 3.4], [4.98, 0.83, 0.29], [1.36, 8.64, 8.52], [4.43, 5.8, 4.64], [8.96, 7.1, 6.24], [9.69, 4.6, 3.37], [1.03, 9.17, 3.24], [1.48, 5.81, 4.93], [0.6, 10.66, 6.96], [9.06, 9.65, 6.31], [0.43, 1.11, 3.27], [8.08, 1.97, 8.43], [3.71, 8.39, 3.02], [9.05, 7.47, 8.85], [8.19, 8.44, 1.01], [6.89, 5.85, 10.6], [4.67, 6.54, 1.04]], "Ti": [[9.31, 3.29, 9.07], [3.14, 5.54, 0.65]], "Zr": [[6.06, 4.18, 4.79], [7.77, 8.47, 4.9], [9.87, 8.4, 2.11], [2.15, 7.63, 4.18], [5.35, 7.04, 9.85], [7.65, 0.9, 4.12], [4.32, 2.34, 1.72], [9.69, 1.47, 1.24], [2.35, 1.03, 6.82], [0.11, 10.27, 4.86], [2.05, 0.08, 2.48], [7.58, 4.67, 1.24], [7.5, 6.33, 7.55], [5.7, 9.5, 7.17], [10.42, 2.89, 4.29], [10.28, 8.37, 7.42], [2.67, 7.21, 7.73], [0.61, 4.93, 2.07], [7.86, 9.27, 9.99], [10.07, 6.14, 4.75], [9.4, 0.81, 7.43], [1.62, 2.52, 10.17], [10.32, 6.23, 9.89], [4.03, 10.3, 9.66], [5.28, 9.73, 2.11], [6.68, 1.8, 10.09], [4.35, 4.12, 8.0], [0.81, 9.93, 10.1], [5.05, 6.72, 3.03], [0.97, 4.28, 7.3], [2.93, 4.29, 4.68]]}}, "density": {"method": "The volume that VASP's r²SCAN+rVV10 gave after the learned potential's quench.", "known_error": "It was 4% from the measured density (root mean square) in 45 oxide glasses and dense films.", "g_per_cm3": 5.4}, "thermal_conductivity": {"method": "Calculated by the harmonic theory of Allen and Feldman, in r²SCAN+rVV10 without spin, by our plane-wave PAW DFT code. That relaxed the cell's atoms again at its volume, to 0.003 eV/Å, and found its force constants by perturbation theory, at 500 eV and Γ. They were interpolated to 4×4×4 wavevectors, with the long-ranged forces of the Born charges. A mode's diffusivity sums its couplings to the others by the heat flux, and we gave that sum's delta function a Gaussian's standard deviation of 1.2 meV, which is four spacings of the lower half of the modes. The modes have Bose–Einstein statistics, and the structure is frozen at every temperature. Anharmonicity, the long free paths of sound waves, any electrons' heat and a film's interfaces are left out.", "known_error": "It usually reads low, and it failed its check on films. For about 55 bulk oxide glasses at room temperature, it gave a median 0.8 of the measured value, and 0.65 to 1.1 for eight in ten. About a quarter of those were measured as diffusivities, which we multiplied by our own heat capacities. For 19 oxide and nitride films the median was 0.8 too, but that range was 0.5 to 1.6, and it predicted the changes between one laboratory's films no better than assuming none. In–Zn and In–Ga–Zn oxides read 0.45 to 0.75, and no oxide of Hf or Zr could be checked. Other temperatures are nearly unchecked, and the cold values can be much lower still, as Si₃N₄'s was at 100 K.", "at_300_k_w_per_m_k": 1.04, "along_x_y_and_z_at_300_k_w_per_m_k": [0.991, 1.06, 1.07], "by_temperature_w_per_m_k": {"100 K": 0.49, "150 K": 0.704, "200 K": 0.858, "250 K": 0.965, "300 K": 1.04, "400 K": 1.13, "500 K": 1.18, "600 K": 1.21}}, "dielectric_response": {"method": "Perturbation theory in r²SCAN+rVV10 by our DFT code, on a shifted 2×2×2 mesh, with the ions' part from the harmonic modes at Γ. One soft mode can dominate that part in a cell.", "known_error": "These weren't themselves checked against measurements. In 356 oxide cells both constants were a median 2% above those of a method in VASP, whose static constant erred by about 25% against measured oxides. That one was 1.6 to 1.8 times too high for five of nine films with much La or Zr, and only 0.4 to 0.6 of the four highest measured constants, those of Nb₂O₅, SrTa₂O₆, LaLuO₃ and a bismuth borate.", "electronic_dielectric_constant": 4.77, "static_dielectric_constant": 25.6, "mean_born_charges_e": {"O": -2.59, "Ti": 4.49, "Zr": 5.22}}, "notes_on_the_results": {"remarks": ["1 of the 6 melts showed Bragg peaks at first, and ended amorphous only when cooled again, faster."]}, "run_times": ["r²SCAN+rVV10 relaxation, perturbation theory with a field and Allen–Feldman sums in our DFT code (99 atoms): 610 s on 16 vCPUs (AMD EPYC)."]}